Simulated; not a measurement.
{"formula": "ZnGa3Al4", "space_group": "Imm2", "property": "optical response and colour of a metal", "method": {"name": "r²SCAN", "program": "dft", "known_error": "In our tests on 21 metals, its reflectance near 633 nm missed the measured one by 4 percentage points in the median, but by 19 to 28 in copper, TiN and AuAl₂, and in an earlier test by 38 in VN."}, "notes": ["The spectrum is that of independent particles, without local fields or spin–orbit coupling. The free electrons' damping isn't calculated, but taken as 0.1 eV. The transitions between bands are smeared by 0.1 eV, and their lifetimes, which would smooth peaks and dips, are left out.", "A reflectance is a flat surface's at normal incidence, and the colour is that of its mirror reflection in daylight. They and ε are means over polarisations. The film is free-standing and has that mean ε, and the sunlight is AM1.5G. The sphere is far smaller than the wavelength, and a value for a range is a mean over photon energy.", "The lowest plasmon is taken as the first energy at which ε₁ rises through zero with an ε₂ under 2, or under 5 if that zero is sharp. The strongest peak of energy loss can lie far higher. Over 8 eV ε₁ often grazes zero, so the plasmon can be many eV wide, and another zero could have counted. Its energy hasn't been tested against measurement."], "values": {"unscreened_plasma_energy_of_free_electrons_eV": 8.58, "least_unscreened_plasma_energy_over_polarisations_eV": 8.03, "polarisation_of_plasmon_and_onset": "none, as they are those of the mean ε", "lowest_plasmon_eV": 14.45, "interband_onset_eV": null, "reflectance_percent": {"450 nm": 88, "550 nm": 88, "633 nm": 89, "650 nm": 88}, "permittivity_at_633_nm": {"ε1": -53, "ε2": 28}, "interband_ε2": {"0.5 eV": 158, "0.75 eV": 100, "1 eV": 105, "1.25 eV": 100, "1.5 eV": 59, "2 eV": 25, "3 eV": 8.4, "5 eV": 1.7}, "plasmonic_quality_−ε1/ε2_at_633_nm": 1.9, "colour_CIELAB": {"L*": 95, "a*": 0, "b*": 0, "C*": 0}, "sunlight_absorbed_by_an_opaque_piece_percent": 12, "daylight_through_a_10_nm_film_percent": 8, "width_of_hyperbolic_range_eV": 0.0, "absorption_of_a_small_sphere_in_water_um2_per_um3": {"400 to 700 nm": 3.4, "700 to 1350 nm": 0.99}, "mean_interband_ε2_from_800_to_2500_nm": 100}, "structure": {"cell": {"a": 5.535, "b": 8.554, "c": 5.771}, "sites": [["Zn", "2a", 0, 0, 0], ["Ga", "2b", 0, 0.5, 0.4942], ["Ga", "4d", 0, 0.2044, 0.6692], ["Al", "4c", 0.2515, 0, 0.3937], ["Al", "4d", 0, 0.2811, 0.1681]], "relaxed_in": "r²SCAN", "starting_structure": "a calculated one from the Alexandria database"}, "ground_state": {"method": "r²SCAN", "program": "dft", "energy_above_hull_meV_per_atom": 103, "magnetic_order": "none"}, "notes_on_the_results": {"notes": ["The free electrons' plasma energy is 8.58 eV (8.8 along a, 8.8 along b and 8.0 along c). With the transitions between bands, the lowest plasmon lies at 14.45 eV, where the mean ε₁ rises through zero and ε₂, with the free electrons' part, is 0.14.", "The mean ε₂ of the transitions between bands is already over 1 at 0.3 eV, the lowest energy that is looked at, so no onset is given. A clear window, in which it stays under 1 just above the plasmon, is looked for only where the plasmon lies under 5 eV.", "At 633 nm, depending on the polarisation, it reflects 88% along a, 91% along b and 87% along c, a contrast of 3 points by the unrounded values.", "The absorption of a small sphere of it in water has no strong, clear peak between 0.5 and 5 eV, but rises to 35 μm² per μm³ by 5 eV. The sphere's plasmon needs ε₁ near −3.5 and a small ε₂."]}, "run_times": {"this_property": ["r²SCAN single point with independent-particle optics (8 atoms, 480 k-points, 240-point k-mesh for the optics, 75 bands, k·p interpolation between the k-points): 2.1 min on 4 vCPUs (Intel Xeon)."]}}